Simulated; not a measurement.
{"formula": "SrYAu2Ga4", "space_group": "Amm2", "property": "relaxed structure and formation energy", "method": {"name": "r²SCAN", "program": "our DFT code", "known_error": "On alloys and other crystals with few anions or none in our tests, it missed measured formation enthalpies by 0.05 eV per atom and volumes by 1.5% on average. Its competing phases and elements may have used any of our builds. Put on one zero, their energies agreed within 0.13 meV per atom in nine of ten, but about one magnetic run in fifty ended in another state."}, "notes": ["A learned potential took the relaxation's first steps, and DFT finished it. No distortion of lower symmetry was looked for, except any that an order of spins or orbitals brings, so the crystal may be unstable against one.", "The values with spin–orbit coupling rest on a further run, with no atom moved. All the others leave it out. In our tests on six compounds, our DFT code and VASP differed by 0.01 eV per atom on average in the coupling's effect on the formation energy.", "The hull is built from a list of measured and predicted phases of these elements, in the same method. Most of those were relaxed by a learned potential and then loosely by DFT, which in a few left the potential's cell as it was.", "In our tests the cohesive energies of 22 transition metals missed by 0.4 eV per atom on average, and a compound carries its elements' errors in proportion.", "The states at the Fermi level are averaged over about 0.1 eV.", "A label such as Au1 counts that element's sites, in the structure's order.", "Our list of phases has no other structure of this formula, so none was compared."], "values": {"formation_energy_eV_per_atom": -0.642, "energy_above_hull_meV_per_atom": 74, "cohesive_energy_eV_per_atom": 3.66, "band_gap_eV": 0.0, "states_at_fermi_level_per_eV_per_atom": 0.22, "unenhanced_sommerfeld_coefficient_mJ_per_K2_per_mol_of_atoms": 0.52, "density_g_per_cm3": 8.8, "volume_Å3_per_atom": 20.04, "magnetic_order": "none", "formation_energy_with_spin_orbit_eV_per_atom": -0.658, "band_gap_with_spin_orbit_eV": 0.0, "states_at_fermi_level_with_spin_orbit_per_eV_per_atom": 0.22, "dimensions_of_bonding": 3, "is_polar": true, "nearest_neighbours_Å": {"Ga–Ga": 2.57, "Au–Ga": 2.74, "Sr–Au": 3.06, "Y–Ga": 3.06}, "neighbours": {"Sr": "5 Au (1 at 3.06, 2 at 3.15 and 2 at 3.54 Å) and 10 Ga (4 at 3.10, 2 at 3.29 and 4 at 3.46 Å)", "Y": "10 Ga (4 at 3.06, 2 at 3.19 and 4 at 3.49 Å) and 5 Au (1 at 3.10, 2 at 3.12 and 2 at 3.52 Å)", "Au1": "6 Ga (2 at 2.76 and 4 at 2.78 Å), 3 Sr (1 at 3.06 and 2 at 3.15 Å) and 2 Y at 3.52 Å", "Au2": "6 Ga (4 at 2.74 and 2 at 2.76 Å), 3 Y (1 at 3.10 and 2 at 3.12 Å) and 2 Sr at 3.54 Å", "Ga1": "2 Ga at 2.66 and 2.67 Å, 3 Au (1 at 2.76 and 2 at 2.78 Å), 2 Y at 3.06 Å and 3 Sr (1 at 3.29 and 2 at 3.46 Å)", "Ga2": "2 Ga at 2.57 and 2.66 Å, 3 Au (2 at 2.74 and 1 at 2.76 Å), 2 Sr at 3.10 Å and 3 Y (1 at 3.19 and 2 at 3.49 Å)"}, "shortest_distances_of_other_pairs_Å": {"Sr–Y": 3.89}, "lowest_mixture_of_other_formulas": [{"formula": "SrAuGa3", "space_group": "Cmcm", "share_of_atoms": 0.625, "formation_energy_eV_per_atom": -0.593, "structure_is_by_analogy": true}, {"formula": "YAuGa", "space_group": "Imm2", "share_of_atoms": 0.375, "formation_energy_eV_per_atom": -0.921, "structure_is_by_analogy": true}], "energy_above_that_mixture_meV_per_atom": 74}, "structure": {"cell": {"a": 6.706, "b": 4.576, "c": 10.45}, "sites": [["Sr", "2a", 0, 0, 0], ["Y", "2b", 0.5, 0, 0.1888], ["Au", "2a", 0, 0, 0.2926], ["Au", "2b", 0.5, 0, 0.8922], ["Ga", "4c", 0.199, 0, 0.7124], ["Ga", "4c", 0.3084, 0, 0.4679]], "relaxed_in": "r²SCAN", "before_relaxation": {"source": "a calculated one from the Open Quantum Materials Database", "space_group": "Amm2", "cell": {"a": 6.763, "b": 4.61, "c": 10.525}, "sites": [["Sr", "2a", 0, 0, 0], ["Y", "2b", 0.5, 0, 0.1871], ["Au", "2a", 0, 0, 0.2923], ["Au", "2b", 0.5, 0, 0.8914], ["Ga", "4c", 0.2007, 0, 0.7128], ["Ga", "4c", 0.3079, 0, 0.468]]}}, "notes_on_the_results": {"notes": ["The formation energy is relative to fcc Sr (ferromagnetic in r²SCAN, unlike the real metal; the moments lower that metal by about 8 meV per Sr atom), hcp Y (ferromagnetic in r²SCAN, unlike the real metal; the moments lower that metal by about 40 meV per Y atom), fcc Au and α-Ga.", "No lower state came from starting with parallel or opposed spins."]}, "run_times": {"relaxation_and_ground_state": ["The learned potential PET-MAD, first guess at the structure, which DFT may not use (8 atoms): 8 s on 4 vCPUs (AMD EPYC).", "Our DFT code, r²SCAN single point, 8 runs (8 atoms): from 9 s (72 k-points, spin-polarised) to 21 s (576 k-points) on 4 vCPUs (AMD EPYC), summing to 1.9 min.", "Our DFT code, r²SCAN single point, 4 runs (16 atoms, spin-polarised, light settings): from 20 s (120 k-points) to 65 s (150 k-points) on 16 vCPUs, summing to 2.1 min.", "Our DFT code, r²SCAN relaxation, 2 runs (8 atoms): 16 s (240 k-points, 6 steps) and 20 s (576 k-points, 5 steps) on 16 vCPUs.", "Our DFT code, r²SCAN single point with band energies (8 atoms, 300 k-points, bands at 262 k-points): 17 s on 16 vCPUs (AMD EPYC).", "Our DFT code, r²SCAN single point with density of states (8 atoms, 144 k-points, 1,152-point k-mesh for the density of states): 11 s on 16 vCPUs (AMD EPYC).", "Our DFT code, r²SCAN+SOC single point with density of states (8 atoms, 144 k-points, 1,152-point k-mesh for the density of states): 31 s on 16 vCPUs (AMD EPYC).", "Together these used 67 vCPU-minutes."]}}